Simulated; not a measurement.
{"formula": "Y(CN2)F", "space_group": "Cmcm", "property": "Bader charges", "method": {"name": "r²SCAN, with Bader's analysis of the density", "program": "our DFT code", "known_error": "In our tests on over 100 crystals, our DFT code's and VASP's mean charges of an element differed by 0.01 e in the median, and by about 0.3 e at most, in perchlorates, where our DFT code's match a calculation with all the electrons."}, "notes": ["A Bader charge is not an oxidation state: in a salt it's usually smaller, and in an alloy it also counts how the atoms share the space.", "Our own script averages the atoms' charges, and gives any maximum of the density on a bond between two like atoms of a non-metal or metalloid to those atoms.", "The remaining notes are on the crystal's structure and ground state.", "The gap in r²SCAN is typically 20 to 30% too narrow, by our tests."], "structure": {"cell": {"a": 3.49, "b": 9.076, "c": 7.433}, "sites": [["Y", "4c", 0, 0.2688, 0.25], ["C", "4a", 0, 0, 0], ["N", "8f", 0, 0.127, 0.5543], ["F", "4c", 0, 0.612, 0.25]], "relaxed_in": "r²SCAN", "starting_structure": "a calculated one from the Alexandria database"}, "values": {"mean_charges_e": {"Y": 2.29, "C": 1.82, "N": -1.65, "F": -0.82}, "mean_basin_volumes_Å3": {"Y": 12.5, "C": 5.2, "N": 14.3, "F": 12.5}}, "ground_state": {"method": "r²SCAN", "program": "our DFT code", "energy_above_hull_meV_per_atom": 17, "magnetic_order": "none"}, "run_times": {"this_property": ["Our DFT code, r²SCAN single point with Bader charges (10 atoms, 384 k-points): 13 s on 4 vCPUs (AMD EPYC)."]}}